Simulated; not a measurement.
{"formula": "CoPdP", "space_group": "P4/nmm", "property": "a calculation that gave no result", "of": {"calculation": "a search for hops in a learned potential", "settings": {"ion": "Co", "by": "interstitial"}}, "method": {"name": "a search for hops in a learned potential, for the crystal as relaxed in r²SCAN", "program": "UPET 0.3.1, and the DFT code"}, "structure": {"origin_choice": 2, "cell": {"a": 3.584, "c": 5.801}, "sites": [["Co", "2a", 0.75, 0.25, 0], ["Pd", "2c", 0.25, 0.25, 0.3808], ["P", "2c", 0.25, 0.25, 0.7806]], "relaxed_in": "r²SCAN", "starting_structure": "a calculated one from the Materials Project"}, "ground_state": {"method": "r²SCAN", "program": "dft", "energy_above_hull_meV_per_atom": 0, "magnetic_order": "none"}, "notes_on_the_results": {"notes": ["No barrier is given for interstitial Co, since the search in the learned potential failed to reach the saddle of a hop that may decide the barrier, and a second search, in PET-OMat, gave no sound path either. So DFT had no sound path to calculate. The search ran in the learned potential PET-MAD, in a supercell of 48 atoms that repeats every 9.2 Å, with the crystal's lattice held. The interstitial and its saddles were then relaxed again in a cell of 288 atoms (15.4 Å), whose energies are given. The interstitial can rest in several forms. Form A is at (0.25, 0.75, 0.50), with 4 P at 2.27 Å and 4 Pd at 2.47 Å. Form B, which is 0.28 eV higher, is at (0.03, 0.25, 0.36), with 3 P at 2.17 to 2.31 Å, 4 Pd at 2.45 to 2.82 Å and 3 Co at 2.47 to 2.81 Å (1 atom of Pd has moved 1.6 Å). Energies are counted from the interstitial's lowest form. The interstitial's lowest hops are one from form A to form B, in which 2 atoms move, but not in step, by 2.90 and 2.87 Å, with its saddle at 1.29 eV (2.12 in the smaller cell); one from form B to form B, in which 2 atoms move, but not in step, by 2.87 and 2.87 Å, at 1.30 eV (2.13 in the smaller cell); one from form B to form B, of 3.93 Å along ⟨110⟩, at 1.63 eV; one from form A to form A, of 2.53 Å along ⟨110⟩, at 1.63 eV; one from form B to form B, of 1.14 Å along ⟨110⟩, at 1.65 eV. Of 33 candidate hops, 16 were followed to a saddle. The search dropped 4 of the 33 beforehand, for lying over about 5 eV halfway or for sliding to another resting place. As the potential relaxes them, without DFT, the hops that it followed to a saddle cross the crystal in the ab plane at 1.29 eV, which fails a check and may be far off. That figure doesn't count as a value. Halfway along, and roughly relaxed by the potential in the smaller cell, 2 hops whose saddles weren't reached lie at 0.00 eV (though its saddle is probably over 0.51) and 0.49 eV. The search broke down there, so that is no result. The search was then repeated with PET-OMat as the potential. As the potential relaxes them, without DFT, the hops that it followed to a saddle cross the crystal along c at 1.91 eV, which is at best an upper limit. That figure doesn't count as a value. Halfway along, and roughly relaxed by the potential in the smaller cell, one hop whose saddle wasn't reached lies at 0.61 eV. The search broke down there, so that is no result. Every barrier, place, length and energy here, but the perfect crystal's, comes from structures that the learned potential relaxed and DFT didn't. Fixed settings of the search for hops, unless a run says otherwise: BFGS relaxes the defect's forms to 0.015 eV/Å or for 150 steps, whichever comes first. Each hop is first relaxed halfway along, in up to 5 of the roomiest ways past the atoms in between. Only hops that may bear on a barrier, and a few more, get a band, by one of those ways. Another way gets one only if its middle lies below that band's top, so a lower way can be missed. A band starts with 5 to 9 images between its ends, and has springs of 1 eV/Å² and the improved tangent. FIRE moves it to 0.3 eV/Å or for 25 steps, and then, with its top image climbing and looser limits for the others, to 0.04 eV/Å or for 80 steps. A band that passes a resting place is split there. A top image that hasn't settled is then moved on its own, by BFGS. A hop is given up if its ends relax to other places, if over 0.12 eV/Å is left on its top image, or if an atom jumps over 2.2 Å between images. In a larger cell BFGS relaxes each form and saddle to 0.01 eV/Å or for 110 steps, with a saddle kept from moving along its unstable mode, or along its band if none is found. It counts as lost there if its fastest atom's distance to one of its 4 nearest neighbours changes by over 0.3 Å. Any band still running 120 minutes into the search is stopped, and so is any relaxation at 180 minutes. Fixed settings of the denser bands in PET-MAD: up to 12 hops that still have no saddle, and may decide the easiest path or the barrier that was asked for, get such bands from two starts, and keep the lower. Those have 7 to 35 images between their ends, whatever number the run has set, and springs of 5 eV/Å². FIRE moves them whole for up to 250 steps, and only then do their top images climb, by BFGS. They are given up 220 minutes into the search, and in this potential the search's other two limits on time are 180 minutes longer than usual. Within one search, any second potential only recalculates the energies, with no atom moved, and its figures aren't given here."]}, "run_times": {"this_calculation": ["The learned potential PET-MAD, relaxations and nudged elastic bands for an interstitial's hops, then single points of the smaller cell in PET-OMat (49 atoms, at least 16 paths, minima and saddles relaxed again with 289 atoms): 4.1 h on 16 vCPUs (AMD EPYC).", "The learned potential PET-OMat, relaxations and nudged elastic bands for an interstitial's hops, then single points of the smaller cell in PET-MAD (49 atoms, at least 15 paths, minima and saddles relaxed again with 289 atoms): 1.9 h on 16 vCPUs (Intel Xeon).", "Together these used 97 vCPU-hours."]}}